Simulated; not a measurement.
{"formula": "MgMn3Se4", "space_group": "Pmn2_1", "property": "refractive index and optical absorption", "method": {"name": "r²SCAN+rVV10 by independent particles, moved to HSE06's gap, without excitons, local fields, phonons or spin–orbit coupling", "program": "dft", "known_error": "We have no test on magnets, and in our tests on 54 other crystals with direct gaps over 1.2 eV, it missed the refractive index measured below the gap by 3% on average."}, "notes": ["In a magnet one shift for all transitions is crude, and those within an ion's own shell, which colour many such crystals, are missing. Its magnetic order, with its orbitals, has less symmetry than the given structure, and so adds to any difference between polarisations. Domains, or warmth, would average that part out.", "The onsets share the error of HSE06's gap. In our tests on eight chalcogenides of divalent manganese, HSE06 missed the measured gap by 0.3 eV on average, and was about 1 eV too narrow in the one oxide.", "The remaining notes are on the crystal's structure and ground state.", "Without a U, the gap in r²SCAN+rVV10 of a compound with moments on an open d shell can be several times too narrow.", "r²SCAN+rVV10 can choose the wrong magnetic order, or give one to a crystal that really has none."], "caution": "Some of these results are doubtful; see the notes after them.", "structure": {"cell": {"a": 8.296, "b": 7.153, "c": 6.76}, "sites": [["Mg", "2a", 0, 0.1656, 0], ["Mn", "2a", 0, 0.8319, 0.4991], ["Mn", "4b", 0.2499, 0.3341, 0.4991], ["Se", "2a", 0, 0.1649, 0.3803], ["Se", "2a", 0, 0.8279, 0.8741], ["Se", "4b", 0.2476, 0.6658, 0.374]], "relaxed_in": "r²SCAN+rVV10", "starting_structure": "a calculated one from the Alexandria database"}, "values": {"refractive_index_at_long_wavelengths": 2.31, "electronic_permittivity": 5.34, "refractive_index_at_589_nm": 2.45, "refractive_index_at_589_nm_by_polarisation": {"along a": 2.44, "along b": 2.46, "along c": 2.46}, "birefringence_at_long_wavelengths": 0.025, "birefringence_at_589_nm": 0.036, "abbe_number": 12, "onset_of_direct_absorption_at_1_per_μm_eV": 3.22, "onset_above_band_gap_eV": 0.04, "onset_of_direct_absorption_at_10_per_μm_eV": 3.57, "direct_absorption_at_589_nm_per_μm": 0, "efficiency_of_an_ideal_solar_cell_0.5_μm_thick_by_direct_absorption_percent": 2.6}, "ground_state": {"method": "r²SCAN+rVV10", "program": "dft", "energy_above_hull_meV_per_atom": 32, "magnetic_order": "antiferromagnetic"}, "notes_on_the_results": {"notes": ["Every transition is moved up by 0.69 eV, which makes the least direct gap 3.18 eV, as in HSE06. That is also its band gap.", "The transition across r²SCAN+rVV10's least direct gap is allowed: its Kane energy 2|p|²/m is 2.10 eV, as a mean over polarisations (0.27 along a, 0.00 along b and 6.0 along c).", "Some polarisation reaches 1 per μm at 3.19 eV, and at 3.37 eV all of them do, a spread of 0.19 eV. By axis, it is first reached at 3.36 eV along a, 3.33 eV along b and 3.19 eV along c.", "Up to 10 eV, the mean ε₂, smoothed by 0.1 eV, has peaks of 6.8 at 4.3 eV and 6.5 at 8.2 eV.", "Sunlight (AM1.5G) offers 1.1 mA/cm² above the band gap of 3.18 eV, of which a film 500 nm thick on a mirror, with no reflection at its front, absorbs 1.0. With only the radiative loss of a perfect absorber with that gap, a film's efficiency would be 2.6%.", "The order of its spins splits polarisations that the given structure makes alike, so the spread of the onsets is unsure, and the birefringence may owe something to that order.", "The remaining notes are on the crystal's structure and ground state.", "A non-collinear magnetic order, of which none was calculated, is likely to be lower.", "In its magnetic order, a distortion strains the crystal by up to 0.4%, which is averaged out in the structure that is given."]}, "run_times": {"this_property": ["HSE06 single point with band energies (32 atoms, 8 k-points, bands at 5 k-points, spin-polarised): 1.7 min on 32 vCPUs (AMD EPYC).", "r²SCAN+rVV10 single point with independent-particle optics (32 atoms, 54 k-points, 444 bands, k·p interpolation between the k-points, spin-polarised): 7.4 min on 16 vCPUs (AMD EPYC).", "r²SCAN+rVV10 single point with independent-particle optics (32 atoms, 54 k-points, 1 k-point for the optics, 116 empty bands, spin-polarised): 3.5 min on 16 vCPUs (AMD EPYC).", "Together these used 3.8 vCPU-hours."]}}